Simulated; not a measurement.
{"formula": "FeCo6Al5", "space_group": "Cmmm", "property": "Bader charges", "method": {"name": "r²SCAN, with Bader's analysis of the density", "program": "our DFT code", "known_error": "In our tests on over 100 crystals, our DFT code's and VASP's mean charges of an element differed by 0.01 e in the median, and by about 0.3 e at most, in perchlorates, where our DFT code's match a calculation with all the electrons."}, "notes": ["Sites are numbered by element in the order of the structure's list, and are given only where an element's atoms differ by 0.05 e or more.", "A Bader charge is not an oxidation state: in a salt it's usually smaller, and in an alloy it also counts how the atoms share the space.", "Our own script averages the atoms' charges, and gives any maximum of the density on a bond between two like atoms of a non-metal or metalloid to those atoms.", "Electrons between the atoms, as in an electride, count as an atom's unless the density has a maximum there.", "The remaining notes are on the crystal's structure and ground state.", "r²SCAN puts the magnetic metals Cr, Fe and Co too low in energy beside many of their compounds, so one that has been made can seem unstable, most of all where that element is among its competing phases.", "r²SCAN can give a metal moments that are too large, or that the real one lacks, and can choose the wrong order."], "structure": {"cell": {"a": 4.038, "b": 12.133, "c": 5.589}, "sites": [["Fe", "2a", 0, 0, 0], ["Co", "4l", 0, 0.5, 0.2484], ["Co", "8n", 0, 0.1655, 0.2492], ["Al", "2d", 0, 0, 0.5], ["Al", "4i", 0, 0.3335, 0], ["Al", "4j", 0, 0.3322, 0.5]], "relaxed_in": "r²SCAN", "starting_structure": "a calculated one from the Alexandria database"}, "values": {"mean_charges_e": {"Fe": 0.3, "Co": -1.7, "Al": 1.98}, "charges_of_unlike_sites_e": {"Co1": -1.5, "Co2": -1.8}, "mean_basin_volumes_Å3": {"Fe": 10.7, "Co": 16.7, "Al": 5.1}}, "ground_state": {"method": "r²SCAN", "program": "our DFT code", "energy_above_hull_meV_per_atom": 31, "magnetic_order": "antiferromagnetic"}, "run_times": {"this_property": ["Our DFT code, r²SCAN single point with Bader charges (24 atoms, 324 k-points, spin-polarised): 78 s on 16 vCPUs (AMD EPYC)."]}}